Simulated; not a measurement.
{"formula": "Sr4Zn3Ga", "space_group": "Pmm2", "property": "magnetic moments under pressure", "method": {"name": "r²SCAN, from cells of slightly less and more volume with the shape and atoms relaxed, at 0 K", "program": "dft", "known_error": "In our tests of r²SCAN on three strongly magnetic metals, the net moment's fall with pressure was within 12% of the measured one in two of them, but three times too small in YFe₂, and in 29 crystals whose d ln m/d ln V was 1 or more, another meta-GGA found no magnetic order in half, and typically differed by a factor of two in the rest."}, "caution": "The crystal's structure or ground state is in some doubt; see the notes after the results.", "values": {"log_moment_slope_with_log_volume": -1.59, "hydrostatic_bulk_modulus_GPa": 28.1}, "structure": {"cell": {"a": 4.549, "b": 4.94, "c": 11.095}, "sites": [["Sr", "1a", 0, 0, 0], ["Sr", "1b", 0, 0.5, 0.4967], ["Sr", "1c", 0.5, 0, 0.2858], ["Sr", "1d", 0.5, 0.5, 0.7909], ["Zn", "1a", 0, 0, 0.6934], ["Zn", "1b", 0, 0.5, 0.1904], ["Zn", "1c", 0.5, 0, 0.5929], ["Ga", "1d", 0.5, 0.5, 0.0927]], "relaxed_in": "r²SCAN", "starting_structure": "a calculated one from the Alexandria database"}, "ground_state": {"method": "r²SCAN", "program": "dft", "energy_above_hull_meV_per_atom": 14, "magnetic_order": "ferromagnetic", "kind_of_order_is_decided_in_this_method": false}, "notes_on_the_results": {"notes": ["With 2% less and more volume (steps of 0.02 in ln V), and the shape and atoms relaxed, in the same magnetic order, the pressure changes by +0.59 and −0.54 GPa, which is a bulk modulus of 28.1 GPa. Each 1% of volume changes a by 0.25%, b by 0.29% and c by 0.46%.", "The integral of the spin density's size, which is 0.10 μB per atom, changes by +3.39% when squeezed and by −2.96% when stretched, so d ln m/d ln V is −1.59. The net moment changes by +0.029 and −0.028 μB per formula unit.", "The remaining notes are on the crystal's structure and ground state.", "DFT often gives a metal weak moments that the real one lacks, so this one's may not be real."]}, "run_times": {"this_property": ["r²SCAN relaxation in a fixed cell, 8 runs (8 atoms, 384 k-points, spin-polarised): from 34 s (3 steps) to 82 s (4 steps) on 16 vCPUs (AMD EPYC), summing to 7.5 min."]}}